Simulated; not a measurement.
{"formula": "Ho3Al5O12", "space_group": "Ia-3d", "property": "orbital make-up of the electronic states", "method": {"name": "r²SCAN, with Löwdin's projections of the states", "program": "our DFT code", "known_error": "In our tests on 61 crystals, our DFT code and VASP agreed within 0.05 eV on a centre and 1 point on a share nine times in ten, but another choice of orbitals often changes a share by 10 to 60% of itself, and typically moves a centre by 0.1 eV, or by 0.3 for an early metal's d and 0.7 for a metal's p."}, "notes": ["Our DFT code projects the states on free atoms' orbitals, made orthogonal by Löwdin's method, and our own script averages over energy, so counts and shares are approximate.", "A shell's centre is the mean energy of the middle 80% of its filled states, over all its element's atoms, and its marks are the means around their 10% and 90% points. Its count includes its share of the bonds, so a formally empty shell has one too.", "What a shell has below the lowest energy that is counted, as in the 2s bands of N, O and F, is left out, so its count can be short.", "Energies are from the valence-band top, and states are counted down to −12 eV. A shell may have gaps between its marks, so its centre is a mean and needn't be a level. Weight in a distant band can pull a mark far out, and the centre too.", "The shares of the highest filled and the lowest empty state are means over any states that are degenerate with them. Those within 0.3 eV can differ, since a flatter band nearby can outweigh that state.", "The rest of the states lies in shells that aren't named, such as most elements' outer s, or in no orbital, as between the atoms. Most metals' empty p shells aren't projected on, so their neighbours' counts and shares take in part of that weight.", "The d shell of Ho is wide enough to take in part of the neighbours' states, so its weight in the filled states can be too high.", "The remaining notes are on the crystal's structure and ground state.", "Ho is calculated as trivalent, with its 4f electrons held in the core, so their moment and levels are left out. Its PAW file is pslibrary's, regenerated with an added f projector that was set by agreement with VASP.", "The gap in r²SCAN is usually too narrow, but the 4f levels that are left out, above all Pr's and Tb's, can really lie inside a wide gap, and make the real one narrower still."], "structure": {"cell": {"a": 11.963}, "sites": [["Ho", "24c", 0.125, 0, 0.25], ["Al", "16a", 0, 0, 0], ["Al", "24d", 0.375, 0, 0.25], ["O", "96h", 0.0304, 0.0513, 0.6491]], "relaxed_in": "r²SCAN", "starting_structure": "a calculated one from the Materials Project"}, "values": {"filled_shells": {"Ho 5d": {"electrons_per_atom": 1.2, "centre_eV": -2.43, "lower_mark_eV": -4.7, "upper_mark_eV": -0.7}, "Al 3p": {"electrons_per_atom": 0.7, "centre_eV": -3.15, "lower_mark_eV": -4.6, "upper_mark_eV": -1.4}, "O 2p": {"electrons_per_atom": 5.1, "centre_eV": -1.93, "lower_mark_eV": -4.3, "upper_mark_eV": -0.4}}, "shares_within_0.3_eV_of_the_valence_band_top_percent": {"O 2p": 95, "Ho 5d": 2, "Al 3p": 1, "the rest": 2}, "shares_within_0.3_eV_of_the_conduction_band_bottom_percent": {"Ho 5d": 82, "O 2p": 10, "Al 3p": 4, "the rest": 4}, "shares_of_the_highest_filled_state_percent": {"O 2p": 97, "Ho 5d": 1, "the rest": 2}, "shares_of_the_lowest_empty_state_percent": {"Ho 5d": 82, "O 2p": 10, "Al 3p": 4, "the rest": 4}}, "ground_state": {"method": "r²SCAN", "program": "our DFT code", "energy_above_hull_meV_per_atom": 0, "magnetic_order_without_4f_moments": "none"}, "run_times": {"this_property": ["Our DFT code, r²SCAN single point with density of states (80 atoms, 3×3×3 k-mesh, 7×7×7 k-mesh for the density of states): 2.4 min on 16 vCPUs (Intel Xeon)."]}}